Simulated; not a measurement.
{"formula": "Ba6MgIn", "space_group": "I4/mmm", "property": "magnetic moments under pressure", "method": {"name": "r²SCAN, from cells of slightly less and more volume with the shape and atoms relaxed, at 0 K", "program": "dft", "known_error": "In our tests of r²SCAN on three strongly magnetic metals, the net moment's fall with pressure was within 12% of the measured one in two of them, but three times too small in YFe₂, and in 29 crystals whose d ln m/d ln V was 1 or more, another meta-GGA found no magnetic order in half, and typically differed by a factor of two in the rest."}, "caution": "The crystal's structure or ground state is in some doubt; see the notes after the results.", "structure": {"cell": {"a": 6.052, "c": 23.531}, "sites": [["Ba", "4e", 0, 0, 0.2497], ["Ba", "8g", 0, 0.5, 0.0906], ["Mg", "2a", 0, 0, 0], ["In", "2b", 0, 0, 0.5]], "relaxed_in": "r²SCAN", "starting_structure": "a calculated one from the Alexandria database"}, "values": {"log_moment_slope_with_log_volume": 0.14, "hydrostatic_bulk_modulus_GPa": 12.0}, "ground_state": {"method": "r²SCAN", "program": "dft", "energy_above_hull_meV_per_atom": 15, "magnetic_order": "antiferromagnetic"}, "notes_on_the_results": {"notes": ["With 2% less and more volume (steps of 0.02 in ln V), and the shape and atoms relaxed, in the same magnetic order, the pressure changes by +0.25 and −0.23 GPa, which is a bulk modulus of 12.0 GPa. Each 1% of volume changes a by 0.35% and c by 0.30%.", "The integral of the spin density's size, which is 0.40 μB per atom, changes by −0.29% when squeezed and by +0.27% when stretched, so d ln m/d ln V is 0.14.", "The remaining notes are on the crystal's structure and ground state.", "DFT often gives a metal weak moments that the real one lacks, so this one's may not be real."]}, "run_times": {"this_property": ["r²SCAN relaxation in a fixed cell, 5 runs (16 atoms, 128 k-points, spin-polarised): from 30 s to 75 s (both of those: 1 step) on 16 vCPUs, summing to 4.0 min."]}}